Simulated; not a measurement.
{"formula": "Ba4Nb1.5Ta0.5O9", "space_group": "P6_3/m", "property": "random alloy", "of": {"alloy": "Ba4(Nb1-xTax)2O9", "x": 0.25}, "method": {"name": "r²SCAN on a special quasirandom cell of 120 atoms, at 0 K and without the entropy of mixing; the gap is HSE06's without spin–orbit coupling, self-consistent on one k-point, plus what a dense mesh adds in the end members, and with degenerate band edges averaged", "program": "The DFT code, and icet 4.0 for the arrangement"}, "notes": ["In our tests two codes' mixing energies differed by up to 1.3 meV per atom, which here would be 0.05 eV in the interaction parameter.", "The cell holds only 4 Ta atoms, so it is a rough stand-in for a random alloy, above all for the bowing.", "The distances are means over each shared site's 6 nearest atoms.", "The formation energy is relative to bcc Ba, bcc Nb, bcc Ta and O₂ molecules."], "structure": {"cell": {"a": 6.09, "c": 16.54}, "sites": [["Ba", "2a", 0, 0, 0.25], ["Ba", "2b", 0, 0, 0], ["Ba", "4f", "1/3", "2/3", 0.1347], [{"Nb": 0.75, "Ta": 0.25}, "4f", "1/3", "2/3", 0.6592], ["O", "6h", 0.4734, 0.0438, 0.25], ["O", "12i", 0.1099, 0.3556, 0.6087]], "relaxed_in": "r²SCAN", "starting_structure": "one between the relaxed Ba4Nb2O9 and Ba4Ta2O9, both begun in the structure of Ba4Nb2O9, which is a calculated one from the Materials Project"}, "values": {"band_gap_eV": 5.23, "band_gap_with_spin_orbit_eV": 5.22, "gap_type": "direct", "valence_top_at": "M", "conduction_bottom_at": "M", "gaps_to_the_conduction_edge_at_other_points_eV": {"Γ": 5.47}, "bowing_at_this_x_eV": 0.22, "end_members_gaps_in_this_structure_eV": {"Ba4Nb2O9": 5.16, "Ba4Ta2O9": 5.59}, "mixing_energy_meV_per_atom": -0.1, "interaction_parameter_eV_per_shared_site": -0.005, "formation_energy_eV_per_atom": -3.167, "density_g_per_cm3": 5.77, "volume_Å3_per_atom": 17.71, "volume_above_vegards_law_percent": 0.0, "mean_nearest_neighbour_distances_Å": {"Nb–O": 2.03, "Ta–O": 2.02}}, "ground_state": {"method": "r²SCAN", "program": "dft", "energy_above_hull_meV_per_atom": 0}, "notes_on_the_results": {"notes": ["The structure is the supercell's average, in Ba4Nb2O9's symmetry, and the atoms lie up to 0.09 Å from its sites. A learned potential took the relaxation's first steps, and DFT finished it."], "on_the_method": {"known_error": "In our tests on 35 oxides of early transition metals to which it gave over 4 eV, HSE06's gap was always wider than the measured one, mostly an edge of absorption, by 1.0 eV on average."}}, "run_times": {"this_property": ["The learned potential PET-MAD, first guess at the structure, which DFT may not use, 2 runs (30 atoms): 9 to 11 s each on 4 vCPUs (AMD EPYC).", "r²SCAN single point, 2 runs (30 atoms): 11 s (32 k-points, spin-polarised) and 11 s (108 k-points) on 16 vCPUs (AMD EPYC).", "r²SCAN relaxation (30 atoms, 32 k-points, 5 steps): 12 s on 16 vCPUs (AMD EPYC).", "r²SCAN single point with band energies, 2 runs (30 atoms, 32 k-points): 17 s (bands at 26 k-points) and 20 s (bands at 50 k-points) on 16 vCPUs (AMD EPYC).", "r²SCAN single point, 2 runs (30 atoms): 10 s (108 k-points) and 11 s (32 k-points, spin-polarised) on 16 vCPUs (AMD EPYC).", "r²SCAN single point, 2 runs (30 atoms, 32 k-points): 25 to 28 s each on 4 vCPUs (AMD EPYC).", "r²SCAN relaxation, 2 runs: 13 s (30 atoms, 32 k-points, 5 steps) and 2.3 min (120 atoms, 2×2×2 k-mesh, 7 steps) on 16 vCPUs (AMD EPYC).", "r²SCAN single point with band energies, 3 runs: from 9 s (30 atoms, 32 k-points, bands at 23 k-points) to 32 s (120 atoms, 1 k-point, bands at 3 k-points) on 16 vCPUs (AMD EPYC), summing to 59 s.", "r²SCAN single point with band energies, 2 runs (30 atoms, 4 k-points, bands at 2 k-points): 12 s each on 4 vCPUs (AMD EPYC).", "The learned potential PET-MAD, relaxations of the shaken end members, with the choice of their supercell (120 atoms): 78 s on 4 vCPUs (AMD EPYC).", "HSE06 single point with band energies, 4 runs (30 atoms, bands at 2 k-points): from 24 s (18 k-points) to 58 s (4 k-points) on 16 vCPUs (AMD EPYC), summing to 2.5 min.", "icet and the learned potential PET-MAD, search for a special quasirandom structure, and its relaxation to start DFT from (120 atoms): 66 s on 4 vCPUs (AMD EPYC).", "r²SCAN+SOC single point with band energies, 2 runs (30 atoms, 4 k-points, bands at 2 k-points): 10 to 12 s each on 16 vCPUs (AMD EPYC).", "HSE06 single point with unfolded bands (120 atoms, 1 k-point, bands at 2 k-points): 46 min on 16 vCPUs (AMD EPYC).", "Together these used 15 vCPU-hours.", "Its runs, timed or not, include those on its pure end members."]}}